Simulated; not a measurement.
{"formula": "Ca10Sn6F", "space_group": "I-42m", "property": "electric field gradients and quadrupole couplings", "method": {"name": "r²SCAN", "program": "dft", "known_error": "In our tests on 74 crystals, 83 quadrupole couplings of various elements lay typically 10% from the measured ones, and within 25% four times in five, though small ones can be far off."}, "notes": ["The gradients are for atoms at rest. Vzz is the tensor's principal value of largest size. A coupling is the size of eQVzz/h, for the isotope's tabulated quadrupole moment Q (Stone, IAEA, INDC(NDS)-0833, 2021). A site's number counts its element's sites in the structure's order.", "Spin–orbit coupling is left out, which can move the gradients at and beside Sn. In our tests it moved some heavy elements' by next to nothing, and Bi's in Bi₂Se₃ by over half."], "caution": "Some of these results are doubtful; see the notes after them.", "values": {"sites": {"Ca1": {"Vzz_1e21_V_per_m2": 3.39, "asymmetry": 0.0, "Vzz_axis": "along c", "isotope": "43Ca", "quadrupole_coupling_size_MHz": 3.35, "highest_NQR_line_MHz": 0.717}, "Ca2": {"Vzz_1e21_V_per_m2": 0.61, "asymmetry": 0.12, "Vzz_axis": "at 83° to its shortest bond (to F)", "isotope": "43Ca", "quadrupole_coupling_size_MHz": 0.602, "highest_NQR_line_MHz": 0.129}, "Ca3": {"Vzz_1e21_V_per_m2": 2.08, "asymmetry": 0.22, "Vzz_axis": "towards a neighbouring Sn", "isotope": "43Ca", "quadrupole_coupling_size_MHz": 2.05, "highest_NQR_line_MHz": 0.437}, "Sn1": {"Vzz_1e21_V_per_m2": -7.18, "asymmetry": 0.13}, "Sn2": {"Vzz_1e21_V_per_m2": 18.2, "asymmetry": 0.58}, "F": {"Vzz_1e21_V_per_m2": 0.81, "asymmetry": 0.0}}}, "structure": {"cell": {"a": 8.176, "c": 15.057}, "sites": [["Ca", "4d", 0, 0.5, 0.25], ["Ca", "8i", 0.1603, 0.1603, 0.0993], ["Ca", "8i", 0.1775, 0.1775, 0.3917], ["Sn", "4c", 0, 0.5, 0], ["Sn", "8i", 0.1253, 0.1253, 0.7446], ["F", "2a", 0, 0, 0]], "relaxed_in": "r²SCAN", "starting_structure": "a guess, made by putting other elements into another crystal's structure, and relaxing or resizing it with learned potentials"}, "ground_state": {"method": "r²SCAN", "program": "dft", "energy_above_hull_meV_per_atom": 5, "magnetic_order": "none"}, "notes_on_the_results": {"notes": ["At Sn1, Sn2 and F, a coarser mesh of k-points may change the gradient by up to a quarter, or by 0.04 × 10²¹ V/m² where it is small."]}, "run_times": {"this_property": ["r²SCAN single point with electric field gradients, 2 runs (17 atoms): 18 s (200 k-points) and 42 s (432 k-points) on 16 vCPUs (AMD EPYC)."]}}